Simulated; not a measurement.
{"what": "Modifying a surface, as before an etch: added N, on bare Rh(111)", "coverage": "4 N atoms in the cell, which is 5.4 per nm², or 1/3 for each (1×1) cell of the unreconstructed face", "series": "The coverage changes, through 1, 3, 4, 6, 9 and 12 in the cell.", "method": "Plane-wave PAW DFT in our DFT code, with a smooth cutoff centred on 570 eV, a shifted 4×4 mesh, a dipole correction, and Gaussian smearing of 0.2 eV, extrapolated to zero. Slabs and gases were relaxed in r²SCAN+rVV10. RPBE and rev-vdW-DF2 are single points on the r²SCAN+rVV10 structures and lattice, and of those only rev-vdW-DF2 has dispersion. The cell keeps the untreated lattice, so a modified layer can be strained. Energies have no zero-point, thermal or spin–orbit terms, and none is a barrier. Each slab's energy had a search for lower electronic states, spin-polarised ones included. Each gas is the lowest of a few shapes, in each functional's own lowest spin, which needn't be the measured ground state.", "starting_surface": "Rh₆₀, over 74.6 Å². The slab was cut from the bulk crystal, with 5 atomic layers. The lowest 2 are held at the bulk's places.", "search": "Basin hopping with short anneals, on the learned potentials PET-MAD-XS and PET-MAD-S (1.6), which have no spin, tried 8,217 structures, with the added atoms on the surface, in its bonds and beneath it. The lowest structures with other added elements were also tried here, first on a learned potential. The surface's own atoms could move, but none was added or lost. A structure didn't count if a molecule had come off, if two like added atoms had bonded, if one lay among the held atoms, or if it stood over 6 Å above the starting top. DFT calculated 16 of them and relaxed 3, with PET-MAD-S choosing the optimiser's steps. The lowest in this cell needn't be the real surface's form, nor one that it can reach.", "known_errors": "This kind's check against measurements passed for structures, and missed for energies and levels. In r²SCAN+rVV10, 25 bond lengths of adatoms on metals, Si and Ge were off by a mean 1.3% (0.03 Å), and the commonest site was right in all 30 layers, though for I on Ni(100) the lowest structure was a rebuilt one, and not the measured overlayer. It overbound H, O, Cl and I on metals by a mean 12% of the bond to the free atom (0.41 eV in 14 cases, against a mark of 8%), and by 28% in the four with a halogen. On those 14, rev-vdW-DF2 erred by 12% and RPBE by 5%. They take the lowest calculated coverage, which can be below the measured one. In r²SCAN+rVV10, eight changes of a work function, ionisation energy or electron affinity were off by a mean 38% (0.51 eV, against a mark of 25%), and 11 of 12 measured signs were right. The largest error was 87% (2.6 eV), for O on diamond, where the search found a rebuilt layer that the real surface needn't have. Against nine measured enthalpies of reactions among main-group gases, the bare electronic energies were off by a mean 2% (0.16 eV) in r²SCAN+rVV10, 8% in RPBE, 5% in rev-vdW-DF2 and 2% in HSE06. Against four of tungsten's fluorides, which also lack spin–orbit coupling, r²SCAN+rVV10 overbound by a mean 7% (0.9 eV). Removal energies haven't been checked against measurements, and aren't etch rates. They can jump by several eV between coverages, with how well the hole heals. Of about 1,600 whose remaining atoms another calculation also reached, a fifth were over 10% lower with the rest in its lowest known form. RPBE's removal energies can be far below the others'. In one test each on Si, TiN and HfO₂, relaxing the slabs in RPBE at its own volume raised them by 1, 5 and 19% (up to 0.65 eV), which closed under a fifth of that difference. A second search, twice as hard and from another seed, ended over 0.05 eV a cell above or below the first in 3 of 78 plain overlayers, and in 33 of 76 rebuilt layers. Those 33 differed by a median 3% of the mean reaction energy (0.04 eV), and four by over 10%. On the same structures and one k-point, VASP differed from our DFT code by a mean 0.7% in both 173 reaction energies (0.01 eV) and 100 removal energies (0.03 eV).", "doubts": ["Some of these results are doubtful; see the notes after them."], "lowest_structure_in_r²SCAN+rVV10": "The added atoms lie on the surface, and break none of its back bonds.", "reaction_energies_eV (negative is downhill)": [{"reaction": "1/2 N₂(g) → N(surface)", "mean_from_the_starting_surface": {"r²SCAN+rVV10": -0.45, "RPBE": 0.1, "rev-vdW-DF2": -0.35}, "methods_on_its_sign": "they disagree, though the two with dispersion agree", "mean_from_3_to_4_in_the_cell": {"r²SCAN+rVV10": -0.31, "RPBE": 0.23, "rev-vdW-DF2": -0.21}}, {"reaction": "N(g) → N(surface)", "mean_from_the_starting_surface": {"r²SCAN+rVV10": -5.24, "RPBE": -4.96, "rev-vdW-DF2": -5.5}, "methods_on_its_sign": "they agree"}, {"reaction": "NH₃(g) → N(surface) + 3/2 H₂(g)", "mean_from_the_starting_surface": {"r²SCAN+rVV10": 0.55, "RPBE": 0.91, "rev-vdW-DF2": 0.49}, "methods_on_its_sign": "they agree"}], "taking_off_an_atom": {"about": "The energy to take one atom of the surface into the gas, alone or with ligands from within 5 Å. PET-MAD-S ranked up to 12 unlike atoms that have enough within that reach, mostly with only their own and the nearest others, and DFT relaxed what the easiest of those left behind. That had no further search, so each value is an upper bound on its reaction's energy in this cell. A lone atom was taken from a modified site. Bonds and moves are net changes, since a like atom can drop into the hole. Only these products were tried.", "from_this_surface": [{"leaves_as": "Rh(g)", "its_unpaired_electrons_in_r²SCAN+rVV10": 3, "energy_eV": {"r²SCAN+rVV10": 6.8, "RPBE": 5.7, "rev-vdW-DF2": 7.07}, "methods_on_the_sign": "they agree", "bonds_cut": {"Rh–Rh": 9, "Rh–N": 1}, "net_bonds_gained_by_the_rest": {"Rh–N": 1}, "atoms_tried": 1, "largest_move_of_the_rest_Å": 1.38, "doubts": ["Some of these results are doubtful; see the notes after them."], "notes_on_the_results": {"doubts": ["It's magnetic in r²SCAN+rVV10 (6.6 μB over all atoms) but hardly or not at all in RPBE, so that may be r²SCAN's known excess of magnetism."]}}], "from_the_starting_surface": [{"leaves_as": "Rh(g)", "its_unpaired_electrons_in_r²SCAN+rVV10": 3, "energy_eV": {"r²SCAN+rVV10": 7.18, "RPBE": 6.11, "rev-vdW-DF2": 7.41}, "methods_on_the_sign": "they agree", "bonds_cut": {"Rh–Rh": 9}, "atoms_tried": 1, "largest_move_of_the_rest_Å": 0.04, "doubts": ["Some of these results are doubtful; see the notes after them."], "notes_on_the_results": {"doubts": ["It's magnetic in r²SCAN+rVV10 (10.7 μB over all atoms) but hardly or not at all in RPBE, so that may be r²SCAN's known excess of magnetism.", "In r²SCAN+rVV10 the program warned of: unconfirmed state.", "In RPBE the program warned of: unconfirmed state.", "In rev-vdW-DF2 the program warned of: unconfirmed state."]}}]}, "the_modified_layer": {"about": "All in r²SCAN+rVV10, as means over each group. For the surface's own atoms, two numbers are the values before and after the modification. Bonds are judged by distance. A back bond joins two of the starting surface's atoms, other than H and terminal groups, and counts as broken once it's 25% longer or another atom has gone into it. ICOHP (more negative for a stronger covalent bond, and not a bond energy) and the bond order ICOBI come from our DFT code's own, still provisional projection, and compare only between bonds of the same elements. Bader's charges are left out where their basins are in doubt. Löwdin's depend on the projection, and show only trends.", "added_atoms": [{"atoms": "4 N, bonded to 3 Rh, in an hcp hollow", "height_over_those_Å": 1.06, "Bader_charge_e": -0.68, "Löwdin_charge_e": -0.51, "N–Rh": {"length_Å": 1.886, "ICOHP_eV": -5.02, "ICOBI": 0.77}}], "lowest_and_highest_added_atom_over_the_starting_top_Å": [1.14, 1.14], "mean_distance_to_the_nearest_like_added_atom_Å": {"N": 4.64}, "the_surface's_atoms": [{"atoms": "12 Rh, bonded to 1 N of the added atoms", "rise_Å": 0.07, "Bader_charge_e": [-0.05, 0.21], "change_of_Löwdin_charge_e": 0.21, "size_of_the_Hirshfeld_moment_μB": [0.26, 0.03], "back_bonds_an_atom": {"before": 9.0, "kept": 9.0}, "kept_back_bonds": {"to": "Rh", "length_Å": [2.668, 2.692], "ICOHP_eV": [-1.27, -1.07], "ICOBI": [0.255, 0.212]}}], "broken_back_bonds_in_the_cell": 0, "the_cell's_net_and_summed_absolute_moments_μB": {"before": [8.81, 10.3], "after": [2.7, 5.8], "note": "4.2 of that last sum lies on the held atoms at the slab's back, and not in the modified layer."}}, "levels_eV": {"work_function_before_and_after": {"r²SCAN+rVV10": [5.24, 5.8], "RPBE": [4.99, 5.49], "rev-vdW-DF2": [5.44, 5.91]}, "its_change": {"r²SCAN+rVV10": 0.56, "RPBE": 0.5, "rev-vdW-DF2": 0.46}}, "other_structures": {"others_that_r²SCAN+rVV10_relaxed_to_within_0.01_to_0.2_eV_a_cell": 1, "some_with_other_sites_or_bonds (which needn't be the next lowest)": [{"r²SCAN+rVV10_energy_above_this_one_eV_a_cell": 0.06, "added_atoms": "2 N bonded to 3 Rh, in an fcc hollow; 2 N bonded to 3 Rh, in an hcp hollow. Broken bonds of the surface's own: 0."}, {"r²SCAN+rVV10_energy_above_this_one_eV_a_cell": 0.93, "added_atoms": "4 N bonded to 3 Rh. Broken bonds of the surface's own: 34. New ones: 34."}]}, "structure": {"about": "Relaxed in r²SCAN+rVV10, in Cartesian Å, and without its 36 deepest atoms.", "cell": [[9.279, 0.0, 0.0], [-4.639, 8.036, 0.0], [0.0, 0.0, 28.0]], "added": ["N 3.09 0.00 11.83", "N 5.41 4.02 11.83", "N 7.73 0.00 11.83", "N 0.77 4.02 11.83"], "others": ["Rh 1.55 2.67 10.77", "Rh 6.19 2.67 10.77", "Rh 1.53 0.00 10.77", "Rh -0.78 4.02 10.77", "Rh -0.77 6.69 10.77", "Rh 6.17 0.00 10.77", "Rh 3.85 4.02 10.77", "Rh 3.87 6.69 10.77", "Rh -3.09 5.37 10.77", "Rh -0.77 1.35 10.77", "Rh 1.55 5.37 10.77", "Rh 3.87 1.35 10.77", "Rh 5.41 6.70 8.56", "Rh 0.77 1.34 8.56", "Rh -1.55 2.68 8.56", "Rh -1.55 5.36 8.56", "Rh 0.77 6.70 8.56", "Rh 5.41 1.34 8.56", "Rh 3.09 2.68 8.56", "Rh 3.09 5.36 8.56", "Rh -1.55 8.03 8.49", "Rh 0.77 4.02 8.49", "Rh 3.09 8.03 8.49", "Rh 5.41 4.02 8.49"]}, "notes_on_the_results": {"doubts": ["It's magnetic in r²SCAN+rVV10 (5.8 μB over all atoms) but hardly or not at all in RPBE, so that may be r²SCAN's known excess of magnetism.", "Of the starting surface: It's magnetic in r²SCAN+rVV10 (10.3 μB over all atoms) but hardly or not at all in RPBE, so that may be r²SCAN's known excess of magnetism."]}, "run_times": ["r²SCAN+rVV10 relaxation of the starting surface in our DFT code, with other functionals' single points (60 atoms): 2,460 s on 16 vCPUs (AMD EPYC).", "r²SCAN+rVV10 relaxations of a gas in our DFT code, with other functionals' single points, 5 runs (1 to 4 atoms): 29 to 394 s each on 8 vCPUs (AMD EPYC, Intel Xeon).", "relaxations with the treatment undone, on the learned potential PET-MAD-S (1.6): 30 s on 32 vCPUs (Intel Xeon).", "r²SCAN+rVV10 relaxations of the surfaces that products leave behind, in our DFT code, with other functionals' single points, 2 runs (59 to 63 atoms): 1,596 to 1,746 s each on 32 vCPUs (AMD EPYC).", "basin hopping on the learned potentials PET-MAD-XS and PET-MAD-S (1.6), 2 runs (64 atoms): 471 to 605 s each on 16 vCPUs (AMD EPYC, Intel Xeon).", "r²SCAN+rVV10 relaxations of a coverage's candidates in our DFT code, with other functionals' single points (64 atoms): 8,517 s on 32 vCPUs (AMD EPYC).", "relaxations with a learned potential, and not DFT (64 atoms): 1 s on one shared H100."]}